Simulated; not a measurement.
{"formula": "NiGa5", "space_group": "I4/mcm", "property": "vacancy", "of": {"defect": "Ni vacancy", "charge": 0}, "method": {"name": "r²SCAN supercell, relaxed in a fixed cell", "program": "dft", "known_error": "In 25 pure metals the vacancy's energy was 0.3 eV from the measured one on average and up to 1.1 eV off; no alloy or metallic compound was checked, and of magnetic compounds only two oxides, whose O vacancies were 0.3 and 0.9 eV too high."}, "notes": ["It is in a supercell of 60 atoms that repeats every 9.6 Å.", "In the compound the chemical potential of Ni is at most its element's, and wherever it is lower, the vacancy costs less by as much."], "values": {"formation_energy_with_its_atom_put_in_its_element_eV": 1.77, "the_same_with_no_atom_moved_eV": 1.88, "element_as": "ferromagnetic fcc Ni (space group Fm-3m)", "change_of_net_moment_muB": 0.0}, "structure": {"cell": {"a": 6.276, "c": 9.604}, "sites": [["Ni", "4a", 0, 0, 0.25], ["Ga", "4c", 0, 0, 0], ["Ga", "16l", 0.1505, 0.6505, 0.1431]], "relaxed_in": "r²SCAN", "starting_structure": "a calculated one from the Materials Project"}, "ground_state": {"method": "r²SCAN", "program": "dft", "energy_above_hull_meV_per_atom": 35, "magnetic_order": "none"}, "notes_on_the_results": {"notes": ["Relaxing moves the nearest atoms: 10 Ga by 0.01 to 0.13 Å inwards.", "A learned potential (PET-OMat) gave DFT its first guess, and found no other low minimum by pushing the atoms around this vacancy."]}, "run_times": {"this_property": ["The learned potential PET-OMat, relaxations of a supercell with a vacancy (59 atoms, 1 defect position): 95 s on 16 vCPUs (Intel Xeon).", "r²SCAN relaxation in a fixed cell, 2 runs (3×3×3 k-mesh): 25 s (60 atoms, 4 steps) and 44 s (59 atoms, 5 steps) on 16 vCPUs (AMD EPYC).", "r²SCAN single point, 5 runs: from 24 s (59 atoms, 3×3×3 k-mesh) to 2.0 min (59 atoms, 160 k-points) on 16 vCPUs (AMD EPYC), summing to 4.7 min.", "r²SCAN single point (12 atoms, 135 k-points): 9 s on 4 vCPUs (AMD EPYC).", "Together these used 2.0 vCPU-hours.", "Its runs, timed or not, include those on the perfect crystal, but not any shared ones behind its element's energy."]}}